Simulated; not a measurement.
{"material": "TaNi₂Ga on GaN(0001)", "family": "contacts to nitride semiconductors", "design": {"semiconductor": "GaN", "face": "(0001)", "contact": "TaNi2Ga"}, "name": "TaNi₂Ga on GaN(0001)", "semiconductor": "GaN", "semiconductor_face": "(0001)", "contact": "TaNi2Ga", "contact_structure": "relaxed from COD 1522471", "contact_space_group": "Fm-3m", "spin": "none, so any magnetic order is left out", "terminating_element": null, "segregated_element": null, "method": "Periodic cells of alternating semiconductor and contact, each with two interfaces and its own orientation of the contact, which takes the strain. The learned potential PET-MAD chose each cell's endings and arrangement. Our DFT code then relaxed all but the semiconductor's middle in r²SCAN (PAW, 480 eV). A barrier joins r²SCAN's Fermi level to the bulk's HSE06 band edges through the electrostatic potential in that middle, with spin–orbit coupling in the valence edge. It is the named face's, and the interface energy is the mean of that face's and the opposite one's. The interface energy is against the bulk semiconductor and the strained contact, whose strain energy is the learned potential's, at the chemical potentials given, which are in the middle of any range that is left free, and against the pure element for any added atoms. That with no reservoir has each cell at the potentials that favour it least, of those that the two crystals allow. A relaxation has settled once its forces are under 0.12 eV/Å and the next step promises under 0.03 eV, or once they are under 0.35 eV/Å and two steps have gained under 0.03 eV.", "check_against_measurements": {"summary": "This method failed its comparison with measurements on such contacts. Against published electron barriers of 13 contacts on GaN and AlN, it was 1.16 eV off (root mean square), though studies of n-type and p-type layers differ by more than that among themselves. Within one study, the difference between two contacts was 1.00 eV off, which is worse than the 0.42 eV of predicting none. AlGaN₂, BN, most compounds and interface energies are unchecked. That comparison came before the search was made to favour stoichiometric faces, and a rerun of most of its cases was still worse than predicting none. The calculated gaps of GaN and AlN are 3.15 and 5.61 eV, against a measured 3.43 (Liu et al., MRS Proceedings) and 6.02 (Physical Review B 82, 075208, 2010). So these values are this method's, and aren't known to be a real contact's.", "properties": {}}, "notes": ["with one cell, the barrier is that of the arrangement found, and another search could give a different one", "on this polar face the barrier is rough, as the potential's slope in the semiconductor's middle is followed in a straight line to the face", "every interface is clean and at 0 K; the search lets the outer 3 to 4 Å of each crystal mix, which for a reactive metal can take up most or all of the contact, as that may be only 11 Å thick", "the search is short and can miss the lowest arrangement, and the barriers have no image lowering or band bending", "the k-mesh is shifted to leave out the zone's centre, so states at a band's very edge aren't sampled; a negative barrier means that the Fermi level lies in the band, and its size is rough", "VASP supplied the band edges' small steps from the k-mesh to the true extrema, and the spin–orbit shift", "in choosing the cells, any more or less N than a stoichiometric face has was priced at whichever end of the semiconductor's range of chemical potentials favours it least", "the search could add or remove outer atoms, so the element that meets the contact needn't be the one that usually ends this face"], "electron_barrier_eV": 1.07, "hole_barrier_eV": 2.08, "hse06_band_gap_eV": 3.15, "interface_energy_J_per_m2": 1.86, "interface_energy_with_no_reservoir_J_per_m2": 1.88, "values_are": "means over the cells", "cells_without_a_result": 0, "barrier_standard_error_eV": 0.27, "barrier_standard_error_is": "from the 0.27 eV by which such a contact's cells usually scatter", "chemical_potentials_against_the_elements_eV": {"Ga": -0.65, "N": -0.65, "Ta": -0.41, "Ni": -0.2}, "cells": [{"contact_face": "(111)", "contact_strains_percent": [0.7, 0.7], "area_angstrom2": 61.6, "formula": "Ga79N63Ni31Ta16", "electron_barrier_eV": 1.07, "hole_barrier_eV": 2.08, "interface_energy_J_per_m2": 1.86, "rough_electron_barrier_at_the_opposite_face_eV": 0.77, "k_mesh": [4, 4, 1], "largest_force_eV_per_angstrom": 0.083, "relaxation_settled": true, "thickest_mixed_layer_angstrom": 0.0, "contact_atoms": 63, "contact_atoms_over_3.6_angstrom_from_the_semiconductors": 44, "structure_from_the_learned_potential": {"lattice_angstrom": [[-1.594, 8.284, 0.0], [-6.377, -5.523, 0.0], [-3.048, -2.032, 37.512]], "species": ["Ga", "Ga", "Ga", "Ga", "Ni", "Ni", "Ni", "Ta", "Ta", "Ta", "Ta", "Ni", "Ni", "Ni", "N", "N", "N", "N", "N", "N", "N", "Ga", "Ga", "Ga", "Ga", "Ga", "Ga", "Ga", "N", "N", "N", "N", "N", "N", "N", "Ga", "Ga", "Ga", "Ga", "Ga", "Ga", "Ga", "N", "N", "N", "N", "N", "N", "N", "Ga", "Ga", "Ga", "Ga", "Ga", "Ga", "Ga", "N", "N", "N", "N", "N", "N", "N", "Ga", "Ga", "Ga", "Ga", "Ga", "Ga", "Ga", "N", "N", "N", "N", "N", "N", "N", "Ga", "Ga", "Ga", "Ga", "Ga", "Ga", "Ga", "N", "N", "N", "N", "N", "N", "N", "Ga", "Ga", "Ga", "Ga", "Ga", "Ga", "Ga", "N", "N", "N", "N", "N", "N", "N", "Ga", "Ga", "Ga", "Ga", "Ga", "Ga", "Ga", "N", "N", "N", "N", "N", "N", "N", "Ga", "Ga", "Ga", "Ga", "Ga", "Ga", "Ga", "N", "N", "N", "N", "N", "N", "N", "Ga", "Ga", "Ga", "Ga", "Ga", "Ga", "Ga", "Ni", "Ga", "Ga", "Ga", "Ga", "Ni", "Ni", "Ni", "Ni", "Ta", "Ta", "Ta", "Ta", "Ni", "Ni", "Ni", "Ni", "Ga", "Ga", "Ga", "Ga", "Ni", "Ni", "Ni", "Ni", "Ta", "Ta", "Ta", "Ta", "Ni", "Ni", "Ni", "Ni", "Ga", "Ga", "Ga", "Ga", "Ni", "Ni", "Ni", "Ni", "Ta", "Ta", "Ta", "Ta", "Ni", "Ni", "Ni", "Ni"], "cartesian_positions_angstrom": [[-7.418, 2.534, -14.653], [-4.251, 5.391, -14.603], [-6.63, -1.58, -14.388], [-3.536, 1.323, -14.291], [-4.289, -1.034, -13.83], [-0.942, 1.578, -13.779], [-1.85, 5.824, -13.643], [-2.339, 3.323, -12.7], [-4.836, -3.372, -12.754], [-2.113, -0.475, -12.663], [-6.012, 0.601, -12.703], [-4.889, 2.88, -12.663], [-7.548, 2.647, -12.378], [-3.848, 5.251, -12.337], [-1.67, 2.857, -10.82], [-3.045, -0.036, -10.815], [-4.843, -2.812, -10.783], [-6.295, 0.03, -10.772], [-4.782, 2.725, -10.683], [-3.231, 5.544, -10.541], [-0.038, -0.013, -10.525], [-4.696, -0.949, -10.187], [-3.203, 1.801, -10.1], [-6.467, -3.667, -10.093], [-1.578, 4.68, -10.07], [-4.803, 4.547, -10.011], [-6.37, 1.88, -9.988], [-1.564, -0.953, -9.873], [-4.759, -0.92, -8.208], [-3.18, 1.83, -8.15], [-6.395, -3.656, -8.139], [-1.575, 4.611, -8.131], [-4.801, 4.592, -8.079], [-6.37, 1.833, -8.066], [-1.596, -0.918, -7.99], [-4.795, -2.745, -7.477], [-6.352, -0.015, -7.47], [-1.6, 2.768, -7.468], [-6.363, -5.495, -7.433], [-3.207, 0.006, -7.443], [-4.77, 2.752, -7.442], [-3.187, 5.501, -7.432], [-4.785, -2.754, -5.531], [-6.37, -0.009, -5.526], [-3.198, 0.004, -5.508], [-4.778, 2.758, -5.507], [0.008, 0.01, -5.499], [-1.597, 2.761, -5.525], [-3.185, 5.515, -5.499], [-6.375, -3.673, -4.861], [-1.589, 4.599, -4.861], [-4.783, -0.922, -4.856], [-6.373, 1.836, -4.863], [-1.593, -0.918, -4.865], [-3.186, 1.843, -4.856], [-4.787, 4.603, -4.863], [-6.377, -3.682, -2.917], [-1.594, 4.602, -2.917], [-4.783, -0.92, -2.917], [-6.377, 1.841, -2.917], [-1.594, -0.92, -2.917], [-3.188, 1.841, -2.917], [-4.783, 4.602, -2.917], [-4.783, -2.761, -2.277], [-6.377, 0.0, -2.277], [-3.188, 0.0, -2.277], [-4.783, 2.761, -2.277], [0.0, 0.0, -2.277], [-1.594, 2.761, -2.277], [-3.188, 5.522, -2.277], [-4.783, -2.761, -0.32], [-6.377, 0.0, -0.32], [-3.188, 0.0, -0.32], [-4.783, 2.761, -0.32], [0.0, 0.0, -0.32], [-1.594, 2.761, -0.32], [-3.188, 5.522, -0.32], [-6.377, -3.682, 0.32], [-1.594, 4.602, 0.32], [-4.783, -0.92, 0.32], [-6.377, 1.841, 0.32], [-1.594, -0.92, 0.32], [-3.188, 1.841, 0.32], [-4.783, 4.602, 0.32], [-6.377, -3.682, 2.277], [-1.594, 4.602, 2.277], [-4.783, -0.92, 2.277], [-6.377, 1.841, 2.277], [-1.594, -0.92, 2.277], [-3.188, 1.841, 2.277], [-4.783, 4.602, 2.277], [-4.783, -2.761, 2.917], [-6.377, 0.0, 2.917], [-3.188, 0.0, 2.917], [-4.783, 2.761, 2.917], [0.0, 0.0, 2.917], [-1.594, 2.761, 2.917], [-3.188, 5.522, 2.917], [-4.784, -2.762, 4.881], [-6.376, -0.0, 4.875], [-3.19, -0.0, 4.878], [-4.784, 2.759, 4.879], [-0.002, 0.0, 4.874], [-1.596, 2.761, 4.878], [-3.19, 5.52, 4.875], [-6.38, -3.683, 5.501], [-1.593, 4.603, 5.499], [-4.783, -0.919, 5.502], [-6.381, 1.841, 5.5], [-1.594, -0.923, 5.498], [-3.189, 1.84, 5.506], [-4.783, 4.6, 5.502], [-6.39, 1.841, 7.464], [-1.589, 4.608, 7.462], [-1.593, -0.931, 7.46], [-3.191, 1.839, 7.479], [-6.384, -3.684, 7.471], [-4.784, 4.598, 7.474], [-4.783, -0.918, 7.473], [-4.788, -2.762, 8.07], [-4.8, 2.751, 8.084], [-3.175, -0.011, 8.084], [-6.378, 0.007, 8.092], [-0.012, -0.004, 8.091], [-3.182, 5.517, 8.085], [-1.595, 2.777, 8.085], [-4.795, -2.76, 10.046], [-4.821, 2.731, 10.059], [-3.148, -0.017, 10.054], [-1.608, 2.803, 10.055], [-0.032, -0.0, 10.054], [-3.18, 5.5, 10.052], [-6.368, 0.02, 10.061], [-4.766, 4.552, 10.656], [-4.748, -0.869, 10.686], [-3.193, 1.838, 10.638], [-6.447, -3.68, 10.695], [-6.423, 1.835, 10.767], [-1.574, -0.95, 10.772], [-1.586, 4.635, 10.765], [-4.771, -2.776, 12.19], [-7.096, 3.241, 12.996], [-4.044, 5.967, 12.988], [-6.363, -0.989, 12.996], [-3.198, 1.847, 13.058], [-1.604, 6.433, 13.102], [-4.745, 3.722, 13.698], [-0.744, 2.22, 13.462], [-4.051, -0.47, 13.476], [-5.647, 1.347, 14.3], [-2.316, 4.179, 14.295], [-1.578, -0.054, 14.245], [-4.794, -2.746, 14.595], [-3.944, 5.9, 15.455], [-6.33, -0.903, 15.556], [-7.225, 3.223, 15.477], [-3.281, 1.915, 15.484], [-1.599, 6.446, 16.151], [-4.848, 3.698, 16.239], [-0.856, 2.322, 16.07], [-3.934, -0.443, 16.097], [-2.43, 4.148, 16.838], [-5.579, 1.358, 16.835], [-1.578, 0.051, 16.783], [-4.888, -2.682, 17.152], [-3.22, 1.854, 17.937], [-6.468, -0.842, 18.018], [-3.949, 6.03, 17.912], [-7.203, 3.163, 17.942], [-1.644, 6.48, 19.074], [-4.823, 3.783, 18.782], [-0.773, 2.289, 18.563], [-4.031, -0.491, 18.612], [-2.433, 4.117, 19.527], [-5.566, 1.412, 19.536], [-1.678, 0.066, 19.549], [-4.842, -2.714, 19.628], [-3.325, 1.963, 20.64], [-6.544, -0.724, 20.675], [-3.893, 5.955, 20.418], [-7.237, 3.087, 20.456], [-4.049, -0.428, 21.183], [-0.852, 2.376, 21.136], [-4.94, 3.786, 21.33], [-1.706, 6.542, 21.595], [-2.481, 4.117, 22.029], [-5.586, 1.421, 22.036], [-1.766, 0.219, 22.104], [-5.025, -2.523, 22.268]]}, "structure_relaxed_in_r2scan": {"lattice_angstrom": [[-1.594, 8.284, 0.0], [-6.377, -5.523, 0.0], [-2.97, -2.044, 37.503]], "species": ["Ga", "Ga", "Ga", "Ga", "Ni", "Ni", "Ni", "Ta", "Ta", "Ta", "Ta", "Ni", "Ni", "Ni", "N", "N", "N", "N", "N", "N", "N", "Ga", "Ga", "Ga", "Ga", "Ga", "Ga", "Ga", "N", "N", "N", "N", "N", "N", "N", "Ga", "Ga", "Ga", "Ga", "Ga", "Ga", "Ga", "N", "N", "N", "N", "N", "N", "N", "Ga", "Ga", "Ga", "Ga", "Ga", "Ga", "Ga", "N", "N", "N", "N", "N", "N", "N", "Ga", "Ga", "Ga", "Ga", "Ga", "Ga", "Ga", "N", "N", "N", "N", "N", "N", "N", "Ga", "Ga", "Ga", "Ga", "Ga", "Ga", "Ga", "N", "N", "N", "N", "N", "N", "N", "Ga", "Ga", "Ga", "Ga", "Ga", "Ga", "Ga", "N", "N", "N", "N", "N", "N", "N", "Ga", "Ga", "Ga", "Ga", "Ga", "Ga", "Ga", "N", "N", "N", "N", "N", "N", "N", "Ga", "Ga", "Ga", "Ga", "Ga", "Ga", "Ga", "N", "N", "N", "N", "N", "N", "N", "Ga", "Ga", "Ga", "Ga", "Ga", "Ga", "Ga", "Ni", "Ga", "Ga", "Ga", "Ga", "Ni", "Ni", "Ni", "Ni", "Ta", "Ta", "Ta", "Ta", "Ni", "Ni", "Ni", "Ni", "Ga", "Ga", "Ga", "Ga", "Ni", "Ni", "Ni", "Ni", "Ta", "Ta", "Ta", "Ta", "Ni", "Ni", "Ni", "Ni", "Ga", "Ga", "Ga", "Ga", "Ni", "Ni", "Ni", "Ni", "Ta", "Ta", "Ta", "Ta", "Ni", "Ni", "Ni", "Ni"], "cartesian_positions_angstrom": [[-7.377, 2.568, -14.639], [-4.238, 5.359, -14.6], [-6.635, -1.587, -14.458], [-3.558, 1.319, -14.334], [-4.324, -1.018, -13.828], [-0.962, 1.577, -13.788], [-1.839, 5.868, -13.694], [-2.352, 3.301, -12.716], [-4.823, -3.343, -12.759], [-2.167, -0.512, -12.687], [-5.988, 0.636, -12.722], [-4.888, 2.89, -12.639], [-7.612, 2.648, -12.372], [-3.79, 5.251, -12.338], [-1.677, 2.856, -10.822], [-3.051, -0.043, -10.798], [-4.855, -2.806, -10.775], [-6.306, 0.037, -10.775], [-4.788, 2.721, -10.652], [-3.236, 5.54, -10.515], [-0.026, -0.004, -10.502], [-4.71, -0.943, -10.182], [-3.208, 1.8, -10.104], [-6.477, -3.664, -10.094], [-1.579, 4.681, -10.078], [-4.811, 4.551, -10.034], [-6.376, 1.878, -9.996], [-1.562, -0.947, -9.89], [-4.764, -0.919, -8.184], [-3.179, 1.829, -8.134], [-6.396, -3.656, -8.12], [-1.578, 4.608, -8.118], [-4.807, 4.589, -8.073], [-6.373, 1.83, -8.054], [-1.597, -0.92, -7.986], [-4.795, -2.748, -7.48], [-6.357, -0.015, -7.472], [-1.601, 2.768, -7.47], [-6.366, -5.499, -7.445], [-3.204, 0.003, -7.449], [-4.774, 2.75, -7.456], [-3.194, 5.5, -7.452], [-4.787, -2.753, -5.52], [-6.373, -0.008, -5.516], [-3.198, 0.002, -5.501], [-4.777, 2.758, -5.505], [0.005, 0.01, -5.496], [-1.599, 2.76, -5.516], [-3.187, 5.513, -5.5], [-6.377, -3.674, -4.869], [-1.592, 4.599, -4.869], [-4.785, -0.921, -4.863], [-6.374, 1.838, -4.873], [-1.594, -0.921, -4.876], [-3.188, 1.842, -4.864], [-4.788, 4.602, -4.873], [-6.377, -3.682, -2.917], [-1.594, 4.602, -2.917], [-4.783, -0.92, -2.917], [-6.377, 1.841, -2.917], [-1.594, -0.92, -2.917], [-3.188, 1.841, -2.917], [-4.783, 4.602, -2.917], [-4.783, -2.761, -2.277], [-6.377, 0.0, -2.277], [-3.188, 0.0, -2.277], [-4.783, 2.761, -2.277], [0.0, 0.0, -2.277], [-1.594, 2.761, -2.277], [-3.188, 5.522, -2.277], [-4.783, -2.761, -0.32], [-6.377, 0.0, -0.32], [-3.188, 0.0, -0.32], [-4.783, 2.761, -0.32], [0.0, 0.0, -0.32], [-1.594, 2.761, -0.32], [-3.188, 5.522, -0.32], [-6.377, -3.682, 0.32], [-1.594, 4.602, 0.32], [-4.783, -0.92, 0.32], [-6.377, 1.841, 0.32], [-1.594, -0.92, 0.32], [-3.188, 1.841, 0.32], [-4.783, 4.602, 0.32], [-6.377, -3.682, 2.277], [-1.594, 4.602, 2.277], [-4.783, -0.92, 2.277], [-6.377, 1.841, 2.277], [-1.594, -0.92, 2.277], [-3.188, 1.841, 2.277], [-4.783, 4.602, 2.277], [-4.783, -2.761, 2.917], [-6.377, 0.0, 2.917], [-3.188, 0.0, 2.917], [-4.783, 2.761, 2.917], [0.0, 0.0, 2.917], [-1.594, 2.761, 2.917], [-3.188, 5.522, 2.917], [-4.783, -2.761, 4.871], [-6.374, -0.0, 4.867], [-3.187, 0.002, 4.869], [-4.782, 2.759, 4.87], [-0.001, 0.002, 4.867], [-1.596, 2.761, 4.869], [-3.19, 5.52, 4.867], [-6.38, -3.68, 5.508], [-1.592, 4.603, 5.503], [-4.78, -0.918, 5.508], [-6.379, 1.841, 5.504], [-1.594, -0.923, 5.503], [-3.188, 1.84, 5.517], [-4.783, 4.599, 5.508], [-6.386, 1.841, 7.45], [-1.587, 4.609, 7.449], [-1.592, -0.929, 7.448], [-3.188, 1.84, 7.473], [-6.383, -3.677, 7.46], [-4.785, 4.595, 7.461], [-4.776, -0.918, 7.461], [-4.784, -2.761, 8.087], [-4.799, 2.749, 8.103], [-3.171, -0.011, 8.108], [-6.373, 0.005, 8.099], [-0.008, 0.0, 8.095], [-3.184, 5.517, 8.093], [-1.595, 2.782, 8.107], [-4.787, -2.76, 10.037], [-4.823, 2.723, 10.056], [-3.136, -0.015, 10.062], [-1.608, 2.817, 10.059], [-0.028, 0.013, 10.038], [-3.185, 5.495, 10.038], [-6.351, 0.014, 10.046], [-4.763, 4.544, 10.688], [-4.738, -0.871, 10.717], [-3.189, 1.844, 10.695], [-6.447, -3.672, 10.712], [-6.429, 1.825, 10.791], [-1.554, -0.955, 10.797], [-1.584, 4.655, 10.801], [-4.778, -2.783, 12.205], [-7.125, 3.23, 12.983], [-4.028, 5.977, 12.981], [-6.362, -0.975, 13.006], [-3.18, 1.81, 13.098], [-1.6, 6.428, 12.912], [-4.755, 3.723, 13.53], [-0.742, 2.239, 13.452], [-4.038, -0.509, 13.491], [-5.655, 1.364, 14.318], [-2.345, 4.203, 14.305], [-1.539, -0.086, 14.302], [-4.781, -2.774, 14.576], [-4.011, 5.96, 15.445], [-6.341, -0.956, 15.501], [-7.165, 3.214, 15.448], [-3.208, 1.903, 15.492], [-1.592, 6.428, 16.154], [-4.772, 3.678, 16.159], [-0.824, 2.283, 16.099], [-3.963, -0.411, 16.096], [-2.37, 4.135, 16.842], [-5.573, 1.382, 16.852], [-1.592, 0.019, 16.866], [-4.788, -2.699, 17.111], [-3.187, 1.856, 17.925], [-6.397, -0.888, 17.956], [-3.944, 6.002, 17.898], [-7.172, 3.206, 17.896], [-1.586, 6.464, 18.911], [-4.8, 3.736, 18.744], [-0.755, 2.269, 18.636], [-3.976, -0.486, 18.635], [-2.39, 4.147, 19.538], [-5.564, 1.416, 19.54], [-1.615, 0.031, 19.544], [-4.792, -2.716, 19.618], [-3.248, 1.925, 20.536], [-6.438, -0.765, 20.595], [-3.912, 5.982, 20.406], [-7.204, 3.241, 20.41], [-3.984, -0.417, 21.212], [-0.835, 2.381, 21.199], [-4.829, 3.737, 21.293], [-1.612, 6.534, 21.437], [-2.445, 4.145, 22.084], [-5.529, 1.379, 22.059], [-1.65, 0.155, 22.085], [-4.908, -2.614, 22.167]]}}], "run_times": ["structure search with the learned potential PET-MAD (189 atoms): 706 s on 16 vCPUs (AMD EPYC).", "r²SCAN relaxation in our DFT code (189 atoms): 1,019 s on 16 vCPUs (Intel Xeon).", "r²SCAN single point in our DFT code (189 atoms): 1,141 s on 16 vCPUs (AMD EPYC)."]}